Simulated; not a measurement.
{"formula": "Nb2C", "space_group": "Pnma", "property": "pair of antisites", "of": {"defect": "C and Nb on each other's sites", "ends_as": "another defect, in which an exchanged atom lies far from the site that it was given", "charge": 0}, "method": {"name": "r²SCAN supercell, relaxed in a fixed cell", "program": "dft", "known_error": "It wasn't checked against measurement; in seven tests a larger cell changed it by up to 0.34 eV, and may change it by more where the two atoms aren't neighbours or leave their sites."}, "notes": ["Two nearby atoms of unlike elements, from among C and Nb, were exchanged in a supercell of 72 atoms that repeats every 10.0 Å, and all atoms were relaxed in the fixed cell.", "An element's sites are numbered in the order in which the structure lists them."], "caution": "Some of these results are doubtful; see the notes after them.", "structure": {"cell": {"a": 10.973, "b": 3.093, "c": 4.976}, "sites": [["Nb", "4c", 0.0461, 0.25, 0.246], ["Nb", "4c", 0.2033, 0.25, 0.7348], ["C", "4c", 0.3756, 0.25, 0.4902]], "relaxed_in": "r²SCAN", "starting_structure": "a calculated one from the Materials Project"}, "values": {"energy_to_exchange_two_nearby_atoms_eV": 11.45}, "ground_state": {"method": "r²SCAN", "program": "dft", "energy_above_hull_meV_per_atom": 0, "magnetic_order": "none"}, "notes_on_the_results": {"notes": ["The cheapest pair that stays exchanged is C–Nb1 (3.80 Å), whose exchange takes 11.45 eV.", "The exchanged C ends 2.0 Å from the site that it was given, so the energy is that of what the swap turns into, and not of a plain pair of antisites. The distances that shorten by 0.4 Å or more, to under 3.6 Å, are 2 Nb–Nb from 3.09 to 2.65 Å, 1 C–Nb from 2.98 to 2.06 Å, 3 C–Nb from 3.13 to 2.18 Å, 1 Nb–Nb from 4.21 to 3.13 Å, 1 C–Nb from 4.30 to 2.32 Å, 2 Nb–Nb from 4.10 to 3.27 Å and 8 more, which may include new bonds. Besides, 1 C and 3 Nb move by 0.6 to 2.0 Å.", "A learned potential (PET-OMat) gave DFT its first guesses, and looked for other minima only for other pairs. Also relaxed: C–Nb2 (3.85 Å), 1.28 eV higher; C–Nb1 (4.10 Å), 1.40 eV higher; C–Nb2 (4.21 Å), 2.07 eV higher. C–Nb1 (2.18 Å), C–Nb1 (2.21 Å), C–Nb2 (2.18 Å), C–Nb2 (2.25 Å), C–Nb2 (4.11 Å) and C–Nb2 (3.82 Å) don't count, since on relaxing one of the two atoms goes back to its own site, or to another site of its element, or a like atom takes the site that it left. Further pairs were relaxed only with that potential, which can't rule out C–Nb1 (4.24 Å) and C–Nb1 (3.82 Å). The relaxation kept any symmetry that the pair has, which may be all that stops its atoms from going back."]}, "run_times": {"this_property": ["The learned potential PET-OMat, relaxations of a supercell with an antisite pair, 2 runs (72 atoms): 25 s (4 defect positions) and 1.7 min (8 defect positions) on 16 vCPUs.", "r²SCAN relaxation in a fixed cell, 11 runs (72 atoms, 3×3×3 k-mesh): from 6.0 min (9 steps) to 32 min (18 steps) on 16 vCPUs, summing to 2.8 h.", "r²SCAN single point, 22 runs: from 11 s (12 atoms, 864 k-points) to 14 min (72 atoms, 3×3×3 k-mesh, spin-polarised) on 16 vCPUs, summing to 2.4 h.", "r²SCAN single point (12 atoms, 162 k-points): 10 s on 4 vCPUs (Intel Xeon).", "Together these used 84 vCPU-hours.", "Its runs, timed or not, include those on the perfect crystal."]}}